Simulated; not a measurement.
{"formula": "Ti2VO6", "space_group": "Pnnm", "property": "relaxed structure and formation energy", "method": {"name": "r²SCAN+U (U = 1.4 eV on Ti and 1 eV on V)", "program": "dft", "known_error": "On oxides and halides with a U in our tests, it missed measured formation enthalpies by 0.03 eV per atom and volumes by 1% on average. Its competing phases and elements may have used one too. Put on one zero, their energies agreed within 0.13 meV per atom in nine of ten, but about one magnetic run in fifty ended in another state."}, "notes": ["A learned potential took the relaxation's first steps, and DFT finished it. No distortion of lower symmetry was looked for, except any that an order of spins or orbitals brings, so the crystal may be unstable against one.", "The hull is built from a list of measured and predicted phases of these elements, in the same method. Most of those were relaxed by a learned potential and then loosely by DFT, which in a few left the potential's cell as it was.", "The energies of the metals with a U, and of O₂, F₂ and Cl₂, each have a shift that is fitted to measured formation enthalpies.", "A label such as O1 counts that element's sites, in the structure's order.", "The formation energy is relative to Ti's fitted energy, V's fitted energy and O₂'s fitted energy.", "In our tests on six oxides and oxyhalides of Ti or V with one d electron, the gap in r²SCAN with a U was 0.1 to 0.7 eV too narrow in three, but about 0.8 too wide in the three whose measured gaps are only 0.1 to 0.2 eV.", "r²SCAN+U can choose the wrong magnetic order, or give one to a crystal that really has none.", "A U can give moments to a compound with one d electron that really has none, as it does the metal SrVO₃, and VO₂, whose ions really pair."], "caution": "Some of these results are doubtful; see the notes after them.", "structure": {"cell": {"a": 4.665, "b": 4.969, "c": 8.412}, "sites": [["Ti", "4e", 0, 0, 0.1932], ["V", "2c", 0, 0.5, 0], ["O", "4g", 0.1867, 0.18, 0], ["O", "8h", 0.2337, 0.6668, 0.1712]], "relaxed_in": "r²SCAN+U (U = 1.4 eV on Ti and 1 eV on V)", "before_relaxation": {"source": "a calculated one from the Alexandria database", "space_group": "Pnnm", "cell": {"a": 4.725, "b": 5.026, "c": 8.492}, "sites": [["Ti", "4e", 0, 0, 0.1932], ["V", "2c", 0, 0.5, 0], ["O", "4g", 0.1857, 0.1774, 0], ["O", "8h", 0.2338, 0.667, 0.1727]]}}, "values": {"formation_energy_eV_per_atom": -2.973, "energy_above_hull_meV_per_atom": 50, "band_gap_eV": 1.27, "gap_is_direct": false, "least_direct_gap_eV": 1.45, "density_g_per_cm3": 4.13, "volume_Å3_per_atom": 10.83, "magnetic_order": "antiferromagnetic", "kind_of_order_is_decided_in_this_method": true, "net_moment_μB_per_formula_unit": 0.0, "dimensions_of_bonding": 3, "is_polar": false, "nearest_neighbours_Å": {"V–O": 1.81, "Ti–O": 1.88}, "neighbours": {"Ti": "6 O (2 at 1.88, 2 at 1.99 and 2 at 2.05 Å) [TiO₆ octahedron, angles 75 to 105°]", "V": "6 O (2 at 1.81 and 4 at 1.99 Å) [VO₆ octahedron, angles 84 to 96°]", "O1": "1 V at 1.81 Å and 2 Ti at 2.05 Å", "O2": "2 Ti at 1.88 and 1.99 Å and 1 V at 1.99 Å"}, "shortest_distances_of_other_pairs_Å": {"Ti–V": 2.97, "Ti–Ti": 3.25}, "lowest_mixture_of_other_formulas": [{"formula": "TiO2", "space_group": "I4_1/amd", "share_of_atoms": 0.667, "formation_energy_eV_per_atom": -3.301, "structure_is_from": "the Materials Project"}, {"formula": "VO2", "space_group": "P2_1/c", "share_of_atoms": 0.333, "formation_energy_eV_per_atom": -2.465, "structure_is_from": "our own calculations"}], "energy_above_that_mixture_meV_per_atom": 50}, "notes_on_the_results": {"notes": ["Through its 6 O, Ti shares edges with 1 Ti and 2 V, and corners with 4 Ti (Ti–O–Ti 132°) and 2 V. Through its 6 O, V shares edges with 4 Ti, and corners with 4 Ti.", "Another structure of this formula, one from Alexandria in space group P4_2/mnm, lies 29 meV per atom below the crystal. That structure has a formation energy of −3.002 eV per atom and 10.2 Å³ per atom, and is listed with 18 atoms in its primitive cell. On its own mesh of k-points, that structure's gap is 1.2 eV in r²SCAN+U (a full calculation may find another magnetic order, and a gap that differs by about 1 eV).", "The TiO₂ in the mixture lies 8 meV per atom below its usual form, which is in space group P4_2/mnm (COD 9001681).", "Occupations of the d shells' natural orbitals, out of 1 for each spin, with U = 1.4 eV on Ti and 1 eV on V: Ti, majority 0.29 × 2, 0.20, 0.15 × 2 and minority 0.29 × 2, 0.18, 0.15 × 2; V, majority 0.97, 0.38, 0.28, 0.23, 0.20 and minority 0.34, 0.27, 0.19, 0.17, 0.11.", "The electrons with a U may settle in several states, and this is the lowest that a search found in this cell.", "The band gap is indirect, from the zone-boundary point k = (0.5, 0.5, 0.5) to Γ. The least direct gap lies at the zone-boundary point k = (0.5, 0, 0.5). Here k is in the reciprocal axes of the conventional cell."]}, "run_times": {"relaxation_and_ground_state": ["The learned potential PET-OMat, first guess at the structure, which DFT may not use (18 atoms): 8 s on 4 vCPUs (Intel Xeon).", "r²SCAN+U single point, 8 runs (18 atoms): from 8 s (72 k-points, spin-polarised, light settings) to 21 s (64 k-points, spin-polarised, light settings) on 4 vCPUs, summing to 1.9 min.", "r²SCAN+U single point, 7 runs (spin-polarised): from 13 s (18 atoms, 256 k-points) to 19 s (36 atoms, 36 k-points, light settings) on 16 vCPUs (AMD EPYC), summing to 1.9 min.", "r²SCAN+U search for the lowest filling of the orbitals, 2 runs (18 atoms, 18 k-points, spin-polarised, light settings): 13 to 74 s each on 4 vCPUs (AMD EPYC).", "r²SCAN+U relaxation (18 atoms, 90 k-points, spin-polarised, 6 steps): 15 s on 16 vCPUs (AMD EPYC).", "r²SCAN+U single point with band energies, 2 runs (18 atoms, 192 k-points, spin-polarised): 14 s (bands at 41 k-points) and 28 s (bands at 124 k-points) on 16 vCPUs (AMD EPYC).", "Together these used 59 vCPU-minutes."]}}